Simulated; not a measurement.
{"formula": "AlSb", "space_group": "F-43m", "property": "Seebeck coefficient against doping and temperature", "of": {"carriers": "holes"}, "method": {"name": "Boltzmann equation at a constant relaxation time, on HSE06's bands with spin–orbit coupling, as our own script fitted them to its levels and r²SCAN's", "program": "The DFT code and BoltzTraP2 26.3.1", "known_error": "In our only tests with gaps over 1 eV in r²SCAN, on three oxides and TiCoSb, whose gaps reach 2.2 eV, it fell short of all 14 measured coefficients, typically by a third."}, "notes": ["BoltzTraP2 interpolated the bands from 231 k-points that symmetry leaves distinct, and misses further points near the edges by about 1 meV.", "Each mass is that of one parabolic band with as many holes and the same conductivity or Seebeck coefficient.", "While one sign of carrier conducts, the coefficient depends on how the relaxation time changes with energy, and not on its length. The second set of values has scattering in proportion to the density of states, which in doped crystals missed measurements by more, nearly always falling short, and sometimes had the wrong sign.", "Doping only moves the Fermi level in the static crystal's bands, which is crude at 10²¹ per cm³. Phonon drag and polarons are left out, and whether the crystal can be so doped or so heated isn't calculated.", "The remaining notes are on the crystal's structure and ground state.", "The gap in r²SCAN+rVV10 is typically 20 to 30% too narrow, by our tests.", "With spin–orbit coupling a gap in r²SCAN+rVV10 is usually too narrow, so it needn't be nearer the real one than the gap without."], "caution": "Some of these results are doubtful; see the notes after them.", "structure": {"cell": {"a": 6.159}, "sites": [["Al", "4a", 0, 0, 0], ["Sb", "4c", 0.25, 0.25, 0.25]], "relaxed_in": "r²SCAN+rVV10", "starting_structure": "a measured one from the Crystallography Open Database"}, "values": {"net_doping_per_cm3": [1e+18, 1e+19, 1e+20, 1e+21], "seebeck_coefficient_microvolt_per_K": {"300 K": [431, 239, 88, 30], "600 K": [530, 334, 158, 59], "900 K": [594, 397, 212, 87]}, "seebeck_coefficient_with_scattering_by_density_of_states_microvolt_per_K": {"300 K": [375, 187, 50, 11], "600 K": [467, 272, 101, 22], "900 K": [523, 326, 144, 34]}, "conductivity_over_relaxation_time_1e18_per_ohm_m_s": {"300 K": [0.074, 0.73, 6.8, 51], "600 K": [0.068, 0.68, 6.4, 51], "900 K": [0.063, 0.63, 6.1, 50]}, "undoped_seebeck_coefficient_microvolt_per_K": {"900 K": -126}, "undoped_seebeck_coefficient_with_scattering_by_density_of_states_microvolt_per_K": {"900 K": 352}, "undoped_conductivity_over_relaxation_time_1e18_per_ohm_m_s": {"900 K": 0.00083}, "undoped_carriers_of_each_sign_per_cm3": {"900 K": 6000000000000000.0}, "fermi_level_below_the_valence_band_top_eV": {"300 K": [-0.06, 0.0, 0.11, 0.43], "600 K": [-0.19, -0.06, 0.09, 0.42], "900 K": [-0.34, -0.15, 0.05, 0.4]}, "conductivity_mass_in_electron_masses": {"300 K": [0.38, 0.38, 0.42, 0.55], "600 K": [0.41, 0.42, 0.44, 0.55], "900 K": [0.44, 0.45, 0.46, 0.56]}, "seebeck_mass_in_electron_masses": {"300 K": [0.62, 0.62, 0.67, 0.99], "600 K": [0.66, 0.67, 0.71, 1.0], "900 K": [0.73, 0.73, 0.76, 1.0]}, "highest_power_factor_over_relaxation_time_1e10_W_per_m_K2_s": {"300 K": 5.5, "600 K": 18, "900 K": 38}, "doping_at_that_power_factor_per_cm3": {"300 K": 5e+19, "600 K": 1e+21, "900 K": 1e+21}, "seebeck_coefficient_at_that_power_factor_microvolt_per_K": {"300 K": 127, "600 K": 59, "900 K": 87}, "with_a_coefficient_of_at_least_100_microvolt_per_K": {"highest_power_factor_over_relaxation_time_1e10_W_per_m_K2_s": {"600 K": 17, "900 K": 37}, "doping_at_that_power_factor_per_cm3": {"600 K": 3e+20, "900 K": 7e+20}, "seebeck_coefficient_at_that_power_factor_microvolt_per_K": {"600 K": 101, "900 K": 101}}, "gap_of_these_bands_eV": 1.54}, "ground_state": {"method": "r²SCAN+rVV10", "program": "dft", "energy_above_hull_meV_per_atom": 0, "magnetic_order": "none"}, "notes_on_the_results": {"notes": ["The bands are r²SCAN's, corrected by a fit to HSE06's own levels at 58 k-points. Near the edges the fit misses a point that is left out of it by about 1 meV, on average.", "The bands have a gap of 1.54 eV, against a gap of 1.28 eV in r²SCAN with spin–orbit coupling.", "Within 0.3 eV of their top, the valence bands have maxima at Γ (one valley, shared by 2 bands).", "The undoped values hang on the gap, and the coefficient above all on the assumption that electrons and holes have the same relaxation time. At 900 K the two sets disagree even in its sign, so the bands alone don't settle it. At 900 K they hold only for a perfect crystal, since a real one's defects can outnumber so few carriers. At 300 and 600 K the gap is too wide for the sums to give them.", "The highest power factor is sought among the dopings of 10¹⁷ to 10²¹ per cm³ that give the coefficient the carriers' own sign, and leave the Fermi level within 0.5 eV of the gap. At 600 and 900 K it is still rising at one of those limits. At 600 and 900 K its coefficient is under 100 μV/K in size, so the carriers' own conduction of heat would leave a poor thermoelectric."]}, "run_times": {"this_property": ["r²SCAN single point, 2 runs (2 atoms): 1 s (6×6×6 k-mesh) and 1 s (9×9×9 k-mesh) on 4 vCPUs (Intel Xeon).", "r²SCAN single point with band energies, 2 runs (2 atoms, 6×6×6 k-mesh): 2 s (bands at 46 k-points) and 2 s (bands at 19 k-points) on 4 vCPUs (Intel Xeon).", "r²SCAN+SOC single point with band energies, 5 runs (2 atoms, 6×6×6 k-mesh): from 6 s (bands at 10 k-points) to 16 s (bands at 35 k-points) on 4 vCPUs (Intel Xeon), summing to 53 s.", "Gaussian-process model of a hybrid's correction to the bands, 3 runs: 2 s each on 4 vCPUs (AMD EPYC), summing to 6 s.", "HSE06+SOC single point with band energies, 2 runs (2 atoms, 5×5×5 k-mesh, light settings): 78 s (bands at 28 k-points) and 88 s (bands at 20 k-points) on 16 vCPUs (Intel Xeon).", "BoltzTraP2, band interpolation and Boltzmann transport (2 atoms, 10 bands, 231 irreducible k-points): 32 s on 4 vCPUs (AMD EPYC).", "BoltzTraP2, band interpolation and search for valleys (2 atoms, 10 bands, 231 irreducible k-points): 41 s on 4 vCPUs (AMD EPYC).", "Together these used 53 vCPU-minutes."]}}